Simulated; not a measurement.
{"formula": "HfB2", "space_group": "P6/mmm", "property": "the elastic constants, and the bulk, shear and Young's moduli, in a hybrid", "method": {"name": "small strains in a hybrid, starting from the crystal as relaxed in r²SCAN0", "program": "dft", "run_in": "r²SCAN0", "as_run": ["The DFT code strained the relaxed crystal in r²SCAN0. Its stresses are corrected for a coarse k-mesh by runs of r²SCAN. r²SCAN has next to no gap there, so that correction is rough. With unscreened exchange a metal's shear constants may be further off."], "in_general": "The crystal is strained slightly along each independent direction, in the hybrid that relaxed it and its own magnetic order. Each cell's atoms are relaxed on a coarse k-mesh, and r²SCAN's change of stress on a fine one corrects for that, except in a magnetic or correlated insulator, or where a strain nearly closes r²SCAN's gap. The moduli are Hill's means at 0 K. The DFT code relaxes the crystal and each strained cell's atoms, and gives the stresses. Our own scripts combine them and fit the constants."}, "caution": "Some of these results are doubtful; see the notes after them.", "values": {"bulk_modulus_in_GPa": 266, "shear_modulus_in_GPa": 274, "Young's_modulus_in_GPa": 612}, "structure": {"cell": {"a": 3.131, "c": 3.474}, "sites": [["Hf", "1a", 0, 0, 0], ["B", "2d", "1/3", "2/3", 0.5]], "relaxed_in": "r²SCAN0", "starting_structure": "a measured one from the Crystallography Open Database"}, "notes_on_the_results": {"notes": ["The DFT code strained the relaxed crystal in r²SCAN0. Its stresses are corrected for a coarse k-mesh by runs of r²SCAN. r²SCAN has next to no gap there, so that correction is rough. With unscreened exchange a metal's shear constants may be further off.", "Elastic constants in GPa (atoms relaxed under strains of about 2%, x along a and y in the plane of a and b): C₁₁ = 661, C₁₂ = 58.0, C₁₃ = 119, C₃₃ = 490, C₄₄ = 290.", "A polycrystal, by Hill's mean: bulk modulus 266 GPa, shear modulus 274 GPa, Young's modulus 612 GPa, Poisson's ratio 0.12.", "With 1,210 k-points on the coarse mesh in place of 900, the bulk and shear moduli are 266 and 272 GPa, and single strains' stiffnesses move by up to 2%.", "Held at the hybrid's lattice and not its own, and with its atoms relaxed, r²SCAN gives a bulk modulus of 262 GPa and a shear modulus of 255 GPa."], "on_the_method": {"caveats": ["With 1,210 k-points on the coarse mesh in place of 900, the bulk and shear moduli are 266 and 272 GPa, and single strains' stiffnesses move by up to 2%."]}}, "run_times": {"this_calculation": ["r²SCAN relaxation in a fixed cell for the elastic constants, 5 runs (3 atoms, 11,109 k-points): from 4 s (1 step) to 32 s (3 steps) on 16 vCPUs (AMD EPYC), summing to 76 s.", "r²SCAN0 relaxation in a fixed cell for the elastic constants, 4 runs (3 atoms, 900 k-points): from 31 s (1 step) to 3.0 min (3 steps) on 16 vCPUs, summing to 6.8 min.", "r²SCAN single point for the elastic constants, 10 runs (3 atoms): from 1 s (1,210 k-points) to 9 s (11,109 k-points) on 4 vCPUs, summing to 38 s.", "r²SCAN single point for the elastic constants, 2 runs (3 atoms, 11,109 k-points): 6 to 12 s each on 16 vCPUs (AMD EPYC).", "r²SCAN0 single point for the elastic constants, 4 runs (3 atoms, 1,210 k-points): 35 s to 1.7 min each on 16 vCPUs, summing to 4.2 min.", "Together these used 3.4 vCPU-hours."]}}